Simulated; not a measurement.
{"material": "amorphous Ti₅₀Zr₅₀ oxide", "family": "amorphous high-κ oxides", "design": {"base": "Zr", "second": "Ti", "second_percent": 50, "third": null, "third_percent": 0, "fourth": null, "fourth_percent": 0, "nitrogen": 0}, "nominal_atomic_percent": {"O": 66.67, "Ti": 16.67, "Zr": 16.67}, "method": "One cell of this glass, which learned potentials quenched from the melt and DFT then relaxed. One cell's values scatter about the glass's. Springs kept the hot anions from pairing. So fast a quench leaves more disorder than a real glass has, and the composition may really crystallise or unmix. VASP then calculated the cells in r²SCAN+rVV10 at one k-point, without spin. A cell counts as relaxed if no force is over 0.15 eV/Å. A learned potential proposes how the ions follow a strain or a field, and directions in which it slides are pinned. That can leave one cell's modulus a fifth too high. The moduli are Voigt's averages, an upper bound. Neighbours are counted within 1.32 times the cation's usual distance to its three nearest anions, and their means are over the cations. The mean bond length averages each kind of bond's median. The formation energy is from the elements' crystals and molecules, whose runs had their own cutoff and k-meshes, with no correction. The electrons' responses are plain r²SCAN's. The spectrum is of independent electrons on a finer mesh, with the empty bands raised by HSE06's shift. Tauc's line is fitted where α is 30,000 to 200,000 per cm, and no gap is given where it ends well below the cells' lowest transitions. The index is at 633 nm, from ε∞ in a finite field, with that spectrum's dispersion.", "check_against_measurements": {"summary": "Against measurements on dense films and bulk glasses of oxides and oxynitrides, this method's mean error, and its root-mean-square error in a change, were: density 1% low and 5% (45 cases); Young's modulus 18% low and 21% (29 cases); index 1% high and 3% (34 cases); dielectric constant κ 3% low and 37% (76 cases); Tauc gap 13% low and 23% (31 cases, and 1 with no value). Over amorphous materials of all sorts, they were 1% high and 2% for 50 bond lengths, and 1% high and 13% for 53 coordination numbers. No formation energy or thermal conductivity was compared.", "properties": {"density": {"bar": "met", "least_change_taken_as_resolved": "12%"}, "Young's modulus": {"bar": "missed, with an error in a change of 21% (23% among films), against a bar of 11% and 64% for predicting no change", "least_change_taken_as_resolved": "26%"}, "refractive index": {"bar": "missed, with an error in a change of 4.1% among films, against a bar of 3.5% and 19% for predicting no change", "least_change_taken_as_resolved": "7%"}, "dielectric constant κ": {"bar": "missed, with an error in a change of 37% (45% among films), against a bar of 15% and 90% for predicting no change", "least_change_taken_as_resolved": "57%"}, "Tauc gap": {"bar": "missed, with an error in a change of 23%, against a bar of 9% and 39% for predicting no change", "least_change_taken_as_resolved": "26%"}, "mean bond length": {"bar": "missed, with an error in a change of 2.7% among films, against a bar of 2% and 22% for predicting no change", "least_change_taken_as_resolved": "4%"}, "mean coordination number": {"bar": "missed, with an error in a change of 13% (15% among films), against a bar of 10% and 69% for predicting no change", "least_change_taken_as_resolved": "17%"}}}, "known_limit": "In the comparison with measurements, five of nine films with much La or Zr had a calculated κ of 1.6 to 1.8 times the measured one, though two of LaLuO₃ had a third too little. So a rise in κ that comes from adding either may not be real.", "atoms_in_the_cell": {"O": 68, "Ti": 17, "Zr": 17}, "density_g_per_cm3": 4.838, "youngs_modulus_gpa": 118.482, "mean_coordination": 6.147, "mean_bond_length_angstrom": 2.054, "formation_energy_ev_per_atom": -3.476, "static_dielectric_constant": 27.27, "refractive_index": 2.315, "tauc_gap_ev": 4.216, "bulk_modulus_gpa": 119.39, "shear_modulus_gpa": 44.389, "electronic_dielectric_constant": 5.104, "hse06_gap_between_levels_at_gamma_ev": 4.129, "failures": [], "structure_from_the_learned_potential": {"cubic_cell_side_angstrom": 10.606, "positions_angstrom": {"O": [[1.331, 9.551, 4.387], [6.544, 3.719, 6.461], [5.784, 3.217, 3.733], [6.754, 0.285, 3.863], [1.677, 7.51, 10.204], [8.901, 7.292, 0.372], [6.348, 8.644, 9.821], [3.701, 5.279, 8.005], [4.764, 6.572, 5.557], [7.578, 6.183, 5.599], [8.331, 7.981, 7.19], [8.076, 1.742, 2.46], [8.692, 7.415, 2.698], [9.079, 4.827, 0.627], [9.21, 4.312, 6.249], [1.134, 5.419, 6.909], [5.475, 8.953, 6.993], [4.172, 6.714, 2.224], [9.955, 6.709, 4.897], [3.981, 4.474, 0.113], [4.117, 9.009, 4.346], [10.199, 0.696, 5.319], [1.44, 2.232, 6.651], [4.261, 7.246, 9.862], [8.588, 4.499, 2.956], [0.924, 4.782, 9.71], [6.065, 3.195, 1.21], [8.53, 5.451, 8.462], [10.264, 7.264, 8.831], [2.338, 6.815, 4.829], [4.467, 1.073, 3.064], [3.128, 10.196, 6.948], [2.133, 1.876, 4.015], [6.345, 6.123, 0.657], [5.981, 8.448, 2.334], [2.725, 7.781, 7.596], [8.667, 10.167, 8.781], [8.029, 9.852, 0.954], [0.921, 2.89, 1.275], [3.343, 3.881, 2.912], [0.426, 8.3, 6.683], [9.401, 2.151, 7.769], [10.46, 2.349, 3.396], [6.94, 1.86, 9.046], [9.883, 10.459, 2.754], [8.371, 2.398, 4.907], [3.816, 9.21, 0.844], [6.081, 4.137, 9.164], [9.112, 1.787, 10.606], [0.712, 7.908, 1.955], [5.773, 0.752, 0.91], [3.452, 1.871, 0.602], [1.981, 10.574, 1.982], [1.047, 1.788, 9.49], [0.826, 4.451, 4.381], [0.428, 10.394, 7.984], [0.073, 9.665, 0.168], [8.975, 9.255, 4.764], [6.433, 5.732, 3.221], [6.177, 6.583, 8.198], [2.373, 9.745, 9.409], [3.45, 2.58, 8.771], [3.407, 4.061, 5.66], [7.596, 0.141, 6.269], [4.978, 0.254, 9.181], [1.011, 5.294, 1.972], [6.568, 8.333, 4.844], [4.943, 1.127, 5.812]], "Ti": [[8.337, 7.646, 4.475], [0.893, 0.428, 3.522], [6.176, 7.201, 6.462], [4.836, 5.546, 9.287], [8.562, 0.74, 4.13], [5.145, 7.73, 0.919], [2.867, 5.571, 6.389], [6.256, 1.682, 2.475], [7.951, 5.9, 1.741], [5.079, 7.629, 3.741], [1.737, 9.027, 0.684], [9.457, 9.07, 1.478], [9.942, 1.101, 9.153], [3.788, 0.398, 1.539], [1.18, 8.469, 8.463], [1.512, 3.49, 2.986], [6.024, 10.298, 5.595]], "Zr": [[0.836, 6.499, 3.586], [2.573, 8.755, 5.679], [0.185, 6.215, 0.182], [7.732, 3.543, 7.96], [2.141, 3.36, 10.246], [10.438, 2.804, 5.598], [2.28, 1.09, 7.964], [7.96, 7.33, 9.109], [9.447, 3.013, 1.593], [4.989, 4.698, 2.078], [4.293, 9.043, 8.72], [7.4, 4.282, 4.734], [5.179, 2.435, 9.95], [9.432, 9.8, 6.77], [9.918, 6.197, 6.951], [7.029, 10.587, 9.932], [4.026, 2.469, 4.67]]}}, "structure_relaxed_by_dft": {"cubic_cell_side_angstrom": 10.582, "positions_angstrom": {"O": [[1.328, 9.508, 4.339], [6.534, 3.701, 6.469], [5.762, 3.214, 3.738], [6.724, 0.261, 3.846], [1.672, 7.496, 10.17], [8.878, 7.277, 0.361], [6.33, 8.641, 9.796], [3.709, 5.255, 8.016], [4.752, 6.565, 5.559], [7.567, 6.154, 5.599], [8.337, 7.96, 7.119], [8.047, 1.731, 2.471], [8.679, 7.396, 2.692], [9.037, 4.813, 0.611], [9.196, 4.286, 6.263], [1.14, 5.415, 6.891], [5.495, 8.941, 6.976], [4.145, 6.703, 2.237], [9.933, 6.685, 4.885], [3.974, 4.471, 0.128], [4.134, 9.013, 4.349], [10.196, 0.689, 5.292], [1.473, 2.198, 6.629], [4.251, 7.233, 9.845], [8.539, 4.484, 2.934], [0.901, 4.767, 9.656], [6.045, 3.176, 1.214], [8.509, 5.474, 8.45], [10.245, 7.273, 8.796], [2.341, 6.808, 4.808], [4.435, 1.095, 3.06], [3.134, 10.139, 6.949], [2.107, 1.871, 4.016], [6.298, 6.091, 0.677], [5.966, 8.433, 2.326], [2.744, 7.722, 7.558], [8.64, 10.087, 8.764], [8.001, 9.815, 0.967], [0.898, 2.886, 1.25], [3.322, 3.852, 2.898], [0.45, 8.298, 6.644], [9.399, 2.103, 7.768], [10.433, 2.351, 3.376], [6.931, 1.849, 9.019], [9.848, 10.445, 2.745], [8.372, 2.388, 4.905], [3.787, 9.179, 0.858], [6.09, 4.129, 9.16], [9.066, 1.741, 0.003], [0.703, 7.898, 1.928], [5.749, 0.739, 0.923], [3.432, 1.866, 0.594], [1.962, 10.56, 1.961], [1.056, 1.778, 9.477], [0.811, 4.451, 4.359], [0.443, 10.36, 7.974], [0.055, 9.675, 0.165], [8.957, 9.231, 4.739], [6.405, 5.736, 3.24], [6.179, 6.594, 8.198], [2.376, 9.709, 9.387], [3.451, 2.598, 8.742], [3.408, 4.096, 5.643], [7.589, 0.153, 6.231], [4.95, 0.27, 9.168], [0.986, 5.285, 1.946], [6.556, 8.307, 4.836], [4.922, 1.126, 5.803]], "Ti": [[8.32, 7.619, 4.469], [0.889, 0.433, 3.511], [6.175, 7.175, 6.453], [4.854, 5.534, 9.286], [8.53, 0.723, 4.129], [5.091, 7.717, 0.925], [2.875, 5.598, 6.41], [6.225, 1.679, 2.483], [7.918, 5.89, 1.726], [5.073, 7.615, 3.733], [1.728, 9.021, 0.666], [9.441, 9.05, 1.487], [9.947, 1.059, 9.154], [3.776, 0.405, 1.536], [1.2, 8.438, 8.42], [1.488, 3.489, 2.956], [6.0, 10.277, 5.573]], "Zr": [[0.831, 6.495, 3.57], [2.559, 8.734, 5.65], [0.175, 6.2, 0.157], [7.739, 3.536, 7.964], [2.142, 3.375, 10.223], [10.442, 2.799, 5.582], [2.306, 1.074, 7.969], [7.962, 7.386, 9.069], [9.402, 2.996, 1.579], [4.975, 4.679, 2.091], [4.316, 9.018, 8.685], [7.378, 4.255, 4.739], [5.163, 2.421, 9.923], [9.419, 9.8, 6.742], [9.885, 6.176, 6.934], [7.025, 10.577, 9.93], [3.987, 2.481, 4.68]]}}, "run_times": ["melt and quench on the learned potential PET-MAD-S 1.6, 6 runs (102 atoms): 3,367 to 4,287 s each on 4 vCPUs (Intel Xeon).", "r²SCAN+rVV10 relaxation in VASP, 6 runs (102 atoms): 402 to 1,839 s each on 16 vCPUs (AMD EPYC, Intel Xeon).", "r²SCAN response to a field in VASP, 4 runs (102 atoms): 1,208 to 2,189 s each on 16 vCPUs (AMD EPYC, Intel Xeon).", "r²SCAN+rVV10 force constants in VASP, 4 runs (102 atoms): 797 to 1,094 s each on 16 vCPUs (AMD EPYC, Intel Xeon).", "r²SCAN+rVV10 elastic constants in VASP, 6 runs (102 atoms): 979 to 1,944 s each on 16 vCPUs (AMD EPYC, Intel Xeon).", "HSE06 levels in VASP, 4 runs (102 atoms): 233 to 377 s each on 16 vCPUs (AMD EPYC, Intel Xeon).", "r²SCAN optical spectrum in VASP, 4 runs (102 atoms): 626 to 761 s each on 16 vCPUs (AMD EPYC, Intel Xeon)."]}